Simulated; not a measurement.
{"formula": "Ba4P2O", "space_group": "I4mm", "property": "relaxed structure and formation energy", "method": {"name": "r²SCAN+rVV10", "program": "dft"}, "notes": ["A learned potential took the relaxation's first steps, and DFT finished it. No distortion of lower symmetry was looked for, except any that an order of spins or orbitals brings, so the crystal may be unstable against one.", "The hull is built from a list of measured and predicted phases of these elements, in the same method. Most of those were relaxed by a learned potential and then loosely by DFT, which in a few left the potential's cell as it was.", "A label such as Ba1 counts that element's sites, in the structure's order.", "The formation energy is relative to bcc Ba, black P (measured enthalpies usually start from red P or else from white P, which lies higher) and O₂ molecules."], "caution": "Some of these results are doubtful; see the notes after them.", "values": {"formation_energy_eV_per_atom": -1.713, "energy_above_hull_meV_per_atom": 9, "cohesive_energy_eV_per_atom": 4.41, "band_gap_eV": 0.92, "gap_is_direct": true, "least_direct_gap_eV": 0.92, "density_g_per_cm3": 4.76, "volume_Å3_per_atom": 31.29, "magnetic_order": "none", "dimensions_of_bonding": 3, "is_polar": true, "nearest_neighbours_Å": {"Ba–O": 2.55, "Ba–P": 3.1}, "neighbours": {"Ba1": "1 O at 2.65 Å and 5 P (1 at 3.27 and 4 at 3.64 Å) [BaOP₅ octahedron, uneven bonds, angles 79 to 101°]", "Ba2": "5 P (1 at 3.10 and 4 at 3.68 Å) and 1 O at 3.46 Å [BaP₅O octahedron, uneven bonds, angles 77 to 103°]", "Ba3": "2 O at 2.55 Å (165° apart) and 4 P (2 at 3.41 and 2 at 3.44 Å) [BaO₂P₄ octahedron, angles 85 to 96°]", "P1": "9 Ba (1 at 3.10, 4 at 3.44 and 4 at 3.64 Å)", "P2": "9 Ba (1 at 3.27, 4 at 3.41 and 4 at 3.68 Å)", "O": "6 Ba (4 at 2.55, 1 at 2.65 and 1 at 3.46 Å)"}, "shortest_distances_of_other_pairs_Å": {"Ba–Ba": 3.58}, "lowest_mixture_of_other_formulas": [{"formula": "Ba3P2", "space_group": "I-42d", "share_of_atoms": 0.714, "formation_energy_eV_per_atom": -1.259, "structure_is_from": "the Materials Project"}, {"formula": "BaO", "space_group": "Fm-3m", "share_of_atoms": 0.286, "formation_energy_eV_per_atom": -2.831, "structure_is_from": "the Materials Project"}], "energy_above_that_mixture_meV_per_atom": -5}, "structure": {"cell": {"a": 5.062, "c": 17.093}, "sites": [["Ba", "2a", 0, 0, 0], ["Ba", "2a", 0, 0, 0.3576], ["Ba", "4b", 0, 0.5, 0.1752], ["P", "2a", 0, 0, 0.539], ["P", "2a", 0, 0, 0.8088], ["O", "2a", 0, 0, 0.1551]], "relaxed_in": "r²SCAN+rVV10", "before_relaxation": {"source": "a guess, made by putting other elements into another crystal's structure, and relaxing or resizing it with learned potentials", "space_group": "I4mm", "cell": {"a": 5.081, "c": 17.188}, "sites": [["Ba", "2a", 0, 0, 0], ["Ba", "2a", 0, 0, 0.3596], ["Ba", "4b", 0, 0.5, 0.1754], ["P", "2a", 0, 0, 0.5388], ["P", "2a", 0, 0, 0.8089], ["O", "2a", 0, 0, 0.1539]]}}, "notes_on_the_results": {"notes": ["Through their 5 P and 1 O, Ba1 and Ba2 each share faces with 4 Ba, edges with 8 Ba, and corners with 17 Ba (Ba–P/O–Ba 129 to 180°). Through its 4 P and 2 O, Ba3 shares faces with 8 Ba, edges with 2 Ba, and corners with 14 Ba (Ba–O/P–Ba 129 to 165°).", "The crystal lies 9 meV per atom above another structure of this formula, one from the Materials Project in space group Cmce. That structure has a formation energy of −1.722 eV per atom and 31.4 Å³ per atom, and is listed with 14 atoms in its primitive cell. On its own mesh of k-points, that structure's gap is 1.2 eV in r²SCAN+rVV10. The Materials Project or the COD lists a sample in that space group.", "The relaxed crystal is itself among the listed phases, one built by analogy with a form of Ba₄Bi₂O.", "No moments survive from a start with parallel spins.", "The band gap is direct, at the zone-boundary point k = (0, 0, 1). Here k is in the reciprocal axes of the conventional cell.", "At its size, the gap in r²SCAN+rVV10 is typically 20 to 40% too narrow, by our tests, and can be under half the real one."], "on_the_method": {"known_error": "On compounds with a large volume per atom in our tests, it missed measured formation enthalpies by 0.06 eV per atom and volumes by 1.7% on average. Its competing phases and elements may have used any of our builds. Put on one zero, their energies agreed within 0.13 meV per atom in nine of ten, but about one magnetic run in fifty ended in another state."}}, "run_times": {"relaxation_and_ground_state": ["The learned potential PET-MAD, first guess at the structure, which DFT may not use (7 atoms): 18 s on 4 vCPUs (AMD EPYC).", "r²SCAN+rVV10 single point, 2 runs (7 atoms): 12 s (243 k-points) and 15 s (75 k-points, spin-polarised) on 4 vCPUs (AMD EPYC).", "r²SCAN+rVV10 relaxation (7 atoms, 75 k-points, 5 steps): 12 s on 4 vCPUs (AMD EPYC).", "r²SCAN+rVV10 single point with band energies, 2 runs (7 atoms, 75 k-points): 9 s (bands at 10 k-points) and 20 s (bands at 50 k-points) on 4 vCPUs (AMD EPYC).", "Together these used 5.7 vCPU-minutes."]}}